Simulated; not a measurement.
{"formula": "Sr3Al2P4", "space_group": "C2/c", "property": "point defect", "of": {"defect": "P on Al's site"}, "method": {"name": "HSE06 supercell at one k-point, with the atoms held where r²SCAN left them after a search in PBEsol, and corrected for its size", "program": "VASP 6.6.1, with our DFT code for the band gap and the permittivities, and pydefect 0.10.1 for the correction", "known_error": "This sort of defect wasn't checked systematically, but donors' levels deeper than 0.1 eV were 0.3 eV from measured ones on average, and anion vacancies' 0.5 eV."}, "notes": ["Charges from +2 to −2 were calculated, in a supercell of 54 atoms whose images lie 10.2 Å apart. There, at one mean-value k-point, away from Γ, VASP relaxed 19 defect structures with PBEsol, and then, with r²SCAN, the best at each charge that the defect held. A relaxation stops, often at its first step in the second functional, once it is predicted to gain under 4 meV more in the first or 8 meV in the second, and that gain is counted. One that runs out of steps may have up to 50 meV left. The size correction (after Kumagai and Oba) uses a static permittivity of 13.3 to 17.2 by axis.", "Only the nearest neighbours are listed, so longer bonds may be left out.", "The remaining notes are on the crystal's structure and ground state.", "The gap in r²SCAN is typically 20 to 30% too narrow, by our tests."], "caution": "The crystal's structure or ground state is in some doubt; see the notes after the results.", "structure": {"cell": {"a": 13.199, "b": 10.184, "c": 6.682, "beta": 91.21}, "sites": [["Sr", "4e", 0, 0.0983, 0.25], ["Sr", "8f", 0.1226, 0.3692, 0.5427], ["Al", "8f", 0.2051, 0.1231, 0.9197], ["P", "8f", 0.1186, 0.3225, 0.0237], ["P", "8f", 0.1608, 0.0789, 0.5789]], "relaxed_in": "r²SCAN", "starting_structure": "a calculated one from the Materials Project"}, "values": {"host_band_gap_eV": 1.98, "stable_charges": [2, 0, -2], "transition_levels": [{"charges": "+2/0", "above_valence_band_eV": 0.81, "below_conduction_band_eV": 1.17}, {"charges": "0/-2", "above_valence_band_eV": 1.64, "below_conduction_band_eV": 0.34}]}, "ground_state": {"method": "r²SCAN", "program": "our DFT code", "energy_above_hull_meV_per_atom": 0, "magnetic_order": "none"}, "notes_on_the_results": {"notes": ["VASP then ran HSE06 on five of the defect's structures and on the perfect cell, with the atoms held. Those are the states that were stable in r²SCAN or might become so, and the hybrid hasn't tested any other charge. The valence-band top is the perfect cell's highest level, moved by r²SCAN's step from its k-point to the true top, and the gap of 2.0 eV is HSE06's by our DFT code.", "As the Fermi level rises through the gap, the defect's charge goes from +2 to 0, then −2. (+2/0) lies 0.81 eV above the valence-band top and 1.17 eV below the conduction-band bottom. It takes more than one electron at once (negative U), and there the charge +1 lies 0.11 eV higher. (0/−2) lies 1.64 eV above the valence-band top and 0.34 eV below the conduction-band bottom. It takes more than one electron at once (negative U), and there the charge −1 lies 0.13 eV higher.", "Counting from the valence-band top, the study from r²SCAN's energies, in the same gap, has (+2/0) at 0.79 eV; (0/−2) at 1.62 eV.", "At a charge of +2, it has 4 P at 2.22 Å, where Al had 4 P at 2.38 to 2.44 Å. At a charge of 0, it has 3 P at 2.20 to 2.26 Å, where Al had 4 P at 2.38 to 2.44 Å (of which 1 P is now 3.19 Å away), and lies 0.3 Å off the site. At a charge of −2, it has 2 P at 2.20 to 2.28 Å, where Al had 4 P at 2.38 to 2.44 Å (of which 2 P are now 2.98 to 3.54 Å away), and lies 0.7 Å off the site.", "The remaining notes are on the crystal's structure and ground state.", "Learned potentials relaxed some other structures of this formula and put them higher, and DFT didn't calculate them, so one may still be lower."]}, "run_times": {"this_property": ["Our DFT code, r²SCAN single point (18 atoms, 24 k-points): 9 s on 4 vCPUs (AMD EPYC).", "Our DFT code, HSE06 single point (18 atoms, 36 k-points): 84 s on 32 vCPUs (AMD EPYC).", "Our DFT code, r²SCAN single point with band energies (18 atoms, 50 k-points, bands at 4 k-points): 13 s on 4 vCPUs (AMD EPYC).", "Our DFT code, r²SCAN DFPT Γ-point phonons, permittivity and Born charges with their ground state (18 atoms, 32 k-points, further k-points of its own for the field's response): 81 s on 16 vCPUs (AMD EPYC).", "pydefect, finite-size charge corrections, 22 runs: 3 s each on 4 vCPUs (AMD EPYC), summing to 66 s.", "Its runs, timed or not, include those on the perfect crystal, and the semilocal search for the defect's structures."]}}